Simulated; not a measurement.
{"formula": "VBr2", "space_group": "P-3m1", "property": "Bader charges", "method": {"name": "r²SCAN+U+rVV10 (U = 1 eV on V), with Bader's analysis of the density", "program": "our DFT code", "known_error": "In our tests on over 100 crystals, our DFT code's and VASP's mean charges of an element differed by 0.01 e in the median, and by about 0.3 e at most, in perchlorates, where our DFT code's match a calculation with all the electrons."}, "notes": ["A Bader charge is not an oxidation state: in a salt it's usually smaller, and in an alloy it also counts how the atoms share the space.", "Our own script averages the atoms' charges, and gives any maximum of the density on a bond between two like atoms of a non-metal or metalloid to those atoms.", "The remaining notes are on the crystal's structure and ground state.", "A non-collinear magnetic order, of which none was calculated, may be lower.", "In our tests on five chlorides and bromides, the gap in r²SCAN with a U was up to 1.5 eV too narrow.", "r²SCAN+U+rVV10 can choose the wrong magnetic order, or give one to a crystal that really has none."], "caution": "The crystal's structure or ground state is in some doubt; see the notes after the results.", "values": {"mean_charges_e": {"V": 1.34, "Br": -0.67}, "mean_basin_volumes_Å3": {"V": 12.1, "Br": 32.3}}, "structure": {"cell": {"a": 3.775, "c": 6.22}, "sites": [["V", "1a", 0, 0, 0], ["Br", "2d", "1/3", "2/3", 0.2415]], "relaxed_in": "r²SCAN+U+rVV10 (U = 1 eV on V)", "starting_structure": "a calculated one from the Materials Project"}, "ground_state": {"method": "r²SCAN+U+rVV10", "program": "our DFT code", "energy_above_hull_meV_per_atom": 0, "magnetic_order": "antiferromagnetic"}, "notes_on_the_results": {"notes": ["The remaining notes are on the crystal's structure and ground state.", "In its magnetic order, a distortion strains the crystal by up to 0.5% and shifts atoms by up to 0.03 Å, which is averaged out in the structure that is given."]}, "run_times": {"this_property": ["Our DFT code, r²SCAN+U+rVV10 single point with Bader charges (12 atoms, 144 k-points, spin-polarised): 16 s on 16 vCPUs (Intel Xeon)."]}}